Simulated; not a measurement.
{"formula": "Cu3Co4O12", "space_group": "Im-3", "property": "orbital make-up of the electronic states", "method": {"name": "r²SCAN+U (U = 2.3 eV on Co), with Löwdin's projections of the states", "program": "our DFT code", "known_error": "In our tests on eleven compounds of Cr to Ni, VASP's U, which acts on other orbitals than our DFT code's, gave the d states 1 to 9 points more of the valence edge, in one made the lowest empty state another band's, and moved the d states' centre up by up to 0.4 eV and the anion's p down by up to 0.6 in the five where those were compared, while another choice of orbitals often changes a share by 10 to 60% of itself."}, "notes": ["Our DFT code projects the states on free atoms' orbitals, made orthogonal by Löwdin's method, and our own script averages over energy, so counts and shares are approximate.", "A shell's centre is the mean energy of the middle 80% of its filled states, over all its element's atoms, and its marks are the means around their 10% and 90% points. Its count includes its share of the bonds, so a formally empty shell has one too.", "What a shell has below the lowest energy that is counted, as in the 2s bands of N, O and F, is left out, so its count can be short.", "Energies are from the Fermi level, and states are counted down to −12 eV. A shell may have gaps between its marks, so its centre is a mean and needn't be a level. Weight in a distant band can pull a mark far out, and the centre too.", "The U lowers the filled states of the shell that it acts on and raises the empty ones, so these figures depend on its size.", "Densities of states are of both spins, and are converged to about 5%, except beside narrow peaks and in dips. Those at the Fermi level are averaged over about 0.1 eV, so beside a steep edge they take in its tail.", "The rest of the states lies in shells that aren't named, such as most elements' outer s, or in no orbital, as between the atoms. Most metals' empty p shells aren't projected on, so their neighbours' counts and shares take in part of that weight.", "The remaining notes are on the crystal's structure and ground state.", "r²SCAN binds monovalent Cu in oxides too weakly against divalent Cu and the metal, by about 0.1 eV for each Cu atom in our test against measurement. So it makes Cu₂O unstable against CuO and Cu, though the real one is stable.", "r²SCAN+U can choose the wrong magnetic order, or give one to a crystal that really has none."], "caution": "The crystal's structure or ground state is in some doubt; see the notes after the results.", "values": {"filled_shells": {"Cu 3d": {"electrons_per_atom": 9.0, "centre_eV": -3.41, "lower_mark_eV": -6.1, "upper_mark_eV": -1.6}, "Co 3d": {"electrons_per_atom": 7.0, "centre_eV": -3.29, "lower_mark_eV": -6.1, "upper_mark_eV": -1.1}, "O 2p": {"electrons_per_atom": 4.9, "centre_eV": -3.84, "lower_mark_eV": -6.7, "upper_mark_eV": -0.8}}, "states_at_the_fermi_level_per_eV_per_atom": 0.57, "mean_states_per_eV_per_atom_in_ranges_from_the_fermi_level": {"−1.5 to 0 eV": 0.67, "−0.3 to 0 eV": 0.41, "0 to 0.3 eV": 0.44, "0 to 1.5 eV": 0.35}, "shares_at_the_fermi_level_percent": {"O 2p": 63, "Co 3d": 31, "Cu 3d": 4, "the rest": 1}, "states_at_the_fermi_level_per_eV_per_atom_of_its_element": {"Cu 3d": 0.15, "Co 3d": 0.84, "O 2p": 0.57}}, "structure": {"cell": {"a": 7.007}, "sites": [["Cu", "6b", 0, 0.5, 0.5], ["Co", "8c", 0.25, 0.25, 0.25], ["O", "24g", 0, 0.1802, 0.3143]], "relaxed_in": "r²SCAN+U (U = 2.3 eV on Co)", "starting_structure": "a calculated one from the Materials Project"}, "ground_state": {"method": "r²SCAN+U", "program": "our DFT code", "energy_above_hull_meV_per_atom": 146, "magnetic_order": "ferromagnetic"}, "notes_on_the_results": {"notes": ["Within 1.5 eV of the Fermi level the density of states, per eV and atom and averaged over about 0.1 eV, is highest (1.28) at −0.75 eV. It stays above half of that from −1.03 to −0.53 eV. Within 1.5 eV of the Fermi level it is lowest (0.047) at +0.55 eV.", "The remaining notes are on the crystal's structure and ground state.", "The crystal's relaxation began in space group C2/m with 19 atoms in the primitive cell, and ended within 0.03 Å of the higher symmetry of space group Im-3.", "One compound that might be among its lowest competing phases, Cu₅Co₁₉O₃₂ (structure by analogy, space group R3m, with 56 atoms in its primitive cell), went uncalculated, so the energy above the hull may be too low.", "The Co ions lie on a symmetry axis and, by a rough count from the net moment, may have their d level partly filled. Uniform strains that split it led to no clearly lower state, but no run started from a Jahn–Teller distortion that alternates from ion to ion. So r²SCAN+U could have missed a gap that needs such a distortion, or an order of the orbitals or charges.", "The electrons with a U may settle in several states, and this is the lowest that a search found in this cell.", "The crystal comes out as a metal with its U, which suits insulators: a U favours moments, and an order of charges or orbitals that would open a gap can be missed."]}, "run_times": {"this_property": ["Our DFT code, r²SCAN+U single point with density of states (19 atoms, 7×7×7 k-mesh, 13×13×13 k-mesh for the density of states, spin-polarised): 63 s on 16 vCPUs (Intel Xeon)."]}}